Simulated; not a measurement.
{"formula": "TiP2", "space_group": "I4/mcm", "property": "optical response and colour of a metal", "method": {"name": "r²SCAN", "program": "dft", "known_error": "In our tests on 21 metals, its reflectance near 633 nm missed the measured one by 4 percentage points in the median, but by 19 to 28 in copper, TiN and AuAl₂, and in an earlier test by 38 in VN."}, "notes": ["The spectrum is that of independent particles, without local fields or spin–orbit coupling. The free electrons' damping isn't calculated, but taken as 0.1 eV. The transitions between bands are smeared by 0.1 eV, and their lifetimes, which would smooth peaks and dips, are left out.", "A reflectance is a flat surface's at normal incidence, and the colour is that of its mirror reflection in daylight. They and ε are means over polarisations. The film is free-standing and has that mean ε, and the sunlight is AM1.5G. The sphere is far smaller than the wavelength, and a value for a range is a mean over photon energy. The dip is the lowest clear local minimum from 390 to 750 nm, and its place is only rough.", "The lowest plasmon is taken as the first energy at which ε₁ rises through zero with an ε₂ under 2, or under 5 if that zero is sharp. The strongest peak of energy loss can lie far higher. Over 8 eV ε₁ often grazes zero, so the plasmon can be many eV wide, and another zero could have counted. Its energy hasn't been tested against measurement."], "caution": "The crystal's structure or ground state is in some doubt; see the notes after the results.", "structure": {"cell": {"a": 5.416, "c": 6.174}, "sites": [["Ti", "4a", 0, 0, 0.25], ["P", "8h", 0.1412, 0.6412, 0]], "relaxed_in": "r²SCAN", "starting_structure": "a guess, made by putting other elements into another crystal's structure, and relaxing or resizing it with learned potentials"}, "values": {"unscreened_plasma_energy_of_free_electrons_eV": 2.98, "least_unscreened_plasma_energy_over_polarisations_eV": 2.64, "polarisation_of_plasmon_and_onset": "along c", "lowest_plasmon_eV": 20.89, "interband_onset_eV": 0.6, "reflectance_percent": {"450 nm": 47, "550 nm": 50, "633 nm": 48, "650 nm": 48}, "permittivity_at_633_nm": {"ε1": 17, "ε2": 19}, "dip_in_reflectance": {"wavelength_nm": 400, "reflectance_percent": 43}, "interband_ε2": {"0.5 eV": 0.34, "0.75 eV": 6.9, "1 eV": 18, "1.25 eV": 18, "1.5 eV": 17, "2 eV": 20, "3 eV": 15, "5 eV": 16}, "colour_CIELAB": {"L*": 76, "a*": -3, "b*": 3, "C*": 4}, "sunlight_absorbed_by_an_opaque_piece_percent": 52, "daylight_through_a_10_nm_film_percent": 19, "width_of_hyperbolic_range_eV": 0.02, "absorption_of_a_small_sphere_in_water_um2_per_um3": {"400 to 700 nm": 9.5, "700 to 1350 nm": 3.3}, "mean_interband_ε2_from_800_to_2500_nm": 13}, "ground_state": {"method": "r²SCAN", "program": "dft", "energy_above_hull_meV_per_atom": 37, "magnetic_order": "none"}, "notes_on_the_results": {"notes": ["The free electrons' plasma energy is 2.98 eV (2.6 across c and 3.6 along c). The plasmon is given for light polarised along c, where the crystal conducts best. That polarisation's ε₁ first rises through zero at 0.59 eV, but with an ε₂ of 6.7 that is too damped to count as a plasmon. The lowest zero that is sharp, or has little loss, is the plasmon at 20.89 eV.", "Up to 8 eV, the mean ε₂ of the transitions between bands has local peaks of 24 at 2.4 eV and 21 at 4.1 eV. For light polarised along c, the ε₂ of the transitions between bands first reaches 1 at 0.60 eV. A clear window, in which it stays under 1 just above the plasmon, is looked for only where the plasmon lies under 5 eV.", "At 633 nm, depending on the polarisation, it reflects 51% across c and 44% along c, a contrast of 6 points by the unrounded values.", "The absorption of a small sphere of it in water has no strong, clear peak between 0.5 and 5 eV, but rises to 35 μm² per μm³ by 5 eV. The sphere's plasmon needs ε₁ near −3.5 and a small ε₂.", "From 7.01 eV to 8 eV, the highest that is looked at, ε₁ is negative for one polarisation and positive for another, and that is the widest of several such stretches. But to count as hyperbolic it has to be larger in size than ε₂ in both, and no such range is 0.05 eV wide. Within that stretch it comes nearest at 7.84 eV, where ε is −4.5 + 6.2i across c and 3.5 + 6.2i along c.", "The remaining notes are on the crystal's structure and ground state.", "The crystal lies 37 meV per atom above another structure of this formula, one from the Materials Project in space group Pnma."]}, "run_times": {"this_property": ["r²SCAN single point with independent-particle optics (6 atoms, 9×9×9 k-mesh, 62 bands, k·p interpolation between the k-points): 31 s on 4 vCPUs (Intel Xeon)."]}}